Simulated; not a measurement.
{"formula": "C4H4CoN2O6V2", "space_group": "C2/c", "property": "relaxed structure and formation energy", "method": {"name": "r²SCAN+rVV10", "program": "dft", "known_error": "On molecular and organic crystals with hydrogen in our tests, none with a Hubbard U, it put 14 formation energies 0.1 eV per atom below their measured enthalpies, and made volumes 5% too small, on average. Its competing phases and elements may have used one too. Put on one zero, their energies agreed within 0.13 meV per atom in nine of ten, but about one magnetic run in fifty ended in another state."}, "notes": ["The hull is built from a list of measured and predicted phases of these elements, in the same method. Most of those were relaxed by a learned potential and then loosely by DFT, which in a few left the potential's cell as it was.", "In our tests the cohesive energies of 22 transition metals missed by 0.4 eV per atom on average, and a compound carries its elements' errors in proportion.", "The formation energy leaves out zero-point energy, which matters with so much hydrogen.", "An organic compound can lie far above the hull and still keep, since its bonds change only over high barriers.", "The groups are judged by their atoms' distances, and leave out bonds to metals.", "A label such as C1 counts that element's sites, in the structure's order.", "Without a U, the gap in r²SCAN+rVV10 of a compound with moments on an open d shell can be several times too narrow.", "r²SCAN+rVV10 can choose the wrong magnetic order, or give one to a crystal that really has none."], "values": {"formation_energy_eV_per_atom": -1.076, "energy_above_hull_meV_per_atom": 150, "cohesive_energy_eV_per_atom": 5.38, "band_gap_eV": 1.26, "gap_is_direct": false, "least_direct_gap_eV": 1.28, "density_g_per_cm3": 2.77, "volume_Å3_per_atom": 10.64, "magnetic_order": "antiferromagnetic", "kind_of_order_is_decided_in_this_method": true, "net_moment_μB_per_formula_unit": 0.0, "covalent_groups_of_non_metals_per_formula_unit": {"C4H4N2": 1}, "dimensions_of_bonding": 3, "is_polar": false, "nearest_neighbours_Å": {"C–H": 1.08, "C–N": 1.33, "V–O": 1.64, "Co–O": 1.94}, "neighbours": {"Co": "4 O (2 at 1.94 and 2 at 2.03 Å) and 2 N at 2.20 Å [CoO₄N₂ octahedron, angles 87 to 93°]", "V": "5 O (2 at 1.64 to 1.67 and 3 at 1.89 to 1.98 Å, the nearest two 110° apart) [distorted VO₅ square pyramid]", "C1": "1 H at 1.08 Å and 2 C at 1.39 Å (C–C–C 118°)", "C2": "1 H at 1.08 Å and 2 N at 1.33 Å (N–C–N 126°)", "C3": "1 H at 1.08 Å, 1 N at 1.34 Å and 1 C at 1.39 Å (N–C–C 121°)", "O1": "3 V (1 at 1.89, 1 at 1.92 and 1 at 1.98 Å)", "O2 and O3": "1 V at 1.64 to 1.67 Å and 1 Co at 1.94 to 2.03 Å (V–O–Co 139 to 152°)", "N": "2 C at 1.33 and 1.34 Å (117° apart) and 1 Co at 2.20 Å", "H1, H2 and H3": "1 C at 1.08 Å"}, "shortest_distances_of_other_pairs_Å": {"V–V": 3.07, "Co–V": 3.45}, "lowest_mixture_of_other_formulas": [{"formula": "V3O5(OH)", "space_group": "P2_1/c", "share_of_atoms": 0.351, "formation_energy_eV_per_atom": -2.485, "structure_is_by_analogy": true}, {"formula": "NH4CH2O2N", "space_group": "Ibam", "share_of_atoms": 0.193, "formation_energy_eV_per_atom": -0.731, "structure_is_from": "the Materials Project"}, {"formula": "C3H6N6", "space_group": "P2_1/c", "share_of_atoms": 0.175, "formation_energy_eV_per_atom": -0.23}, {"formula": "C", "share_of_atoms": 0.158}, {"formula": "Co3O4", "space_group": "Fd-3m", "share_of_atoms": 0.123, "formation_energy_eV_per_atom": -1.409, "structure_is_from": "the Materials Project"}], "energy_above_that_mixture_meV_per_atom": 150}, "measured": ["Measured at an unlisted temperature: a = 12.899 Å, b = 9.859 Å, c = 7.051 Å and β = 111.41° (Larrea et al., Dalton Transactions, 2012; COD 7020425). The relaxed volume is 3.2% smaller. In the measured cell, the relaxed fractional coordinates put every atom but H within 0.05 Å of its measured place, and every H within 0.20 Å. A measured place of H is often rough, above all where it was found with X-rays, which hardly see H and put it too near the atom that it is bonded to.", "Measured: volume 10.98 Å³/atom (293 K, diffraction)."], "structure": {"cell": {"a": 12.778, "b": 9.746, "c": 6.988, "beta": 111.73}, "sites": [["Co", "4c", 0.25, 0.25, 0], ["V", "8f", 0.1062, 0.0239, 0.1927], ["C", "4e", 0, 0.415, 0.25], ["C", "4e", 0, 0.6876, 0.25], ["C", "8f", 0.0992, 0.4884, 0.3387], ["O", "8f", 0.0598, 0.0465, 0.4223], ["O", "8f", 0.1728, 0.1649, 0.1788], ["O", "8f", 0.1987, 0.0991, 0.8077], ["N", "8f", 0.0992, 0.3739, 0.839], ["H", "4e", 0, 0.304, 0.25], ["H", "4e", 0, 0.7985, 0.25], ["H", "8f", 0.1798, 0.4377, 0.4106]], "relaxed_in": "r²SCAN+rVV10", "before_relaxation": {"source": "a measured one from the Crystallography Open Database", "space_group": "C2/c", "cell": {"a": 12.899, "b": 9.859, "c": 7.051, "beta": 111.41}, "sites": [["Co", "4c", 0.25, 0.25, 0], ["V", "8f", 0.1049, 0.0235, 0.191], ["C", "4e", 0, 0.416, 0.25], ["C", "4e", 0, 0.6843, 0.25], ["C", "8f", 0.0983, 0.4883, 0.3402], ["O", "8f", 0.0595, 0.0436, 0.4206], ["O", "8f", 0.1702, 0.1635, 0.1779], ["O", "8f", 0.197, 0.0964, 0.8021], ["N", "8f", 0.0999, 0.3731, 0.8405], ["H", "4e", 0, 0.3217, 0.25], ["H", "4e", 0, 0.7787, 0.25], ["H", "8f", 0.1646, 0.4411, 0.4018]]}}, "notes_on_the_results": {"notes": ["DFT reaches this structure both by itself and after a learned potential has taken the relaxation's first steps. No distortion of lower symmetry was looked for, except any that an order of spins or orbitals brings, so the crystal may be unstable against one.", "Through its 4 O and 2 N, Co shares corners with 4 V. Through its 5 O, V shares edges with 2 V, and corners with 2 Co and 2 V (V–O–V 136°). That count leaves out C.", "The formation energy is relative to ferromagnetic fcc Co (lower in r²SCAN+rVV10 than its usual form), bcc V, graphite, O₂ molecules, N₂ molecules and H₂ molecules.", "Learned potentials relaxed some other structures of this formula and put them higher, and DFT didn't calculate them, so one may still be lower. The nearest is in space group Pnna, and is estimated to lie about 35 meV per atom higher.", "The relaxed crystal is itself among the listed phases, and the Materials Project or the COD lists a sample in its space group.", "The band gap is indirect, from Γ to the zone-boundary point k = (0.5, 0.5, 0). The least direct gap lies at the zone-boundary point k = (0.5, 0.5, 0). Here k is in the reciprocal axes of the conventional cell."]}, "run_times": {"relaxation_and_ground_state": ["The learned potential PET-OMat, first guess at the structure, which DFT may not use (38 atoms): 11 s on 4 vCPUs (Intel Xeon).", "r²SCAN+rVV10 single point, 17 runs: from 7 s (38 atoms, 24 k-points, light settings) to 69 s (38 atoms, 120 k-points, spin-polarised) on 16 vCPUs (AMD EPYC), summing to 8.8 min.", "r²SCAN+rVV10 relaxation, 4 runs (38 atoms): from 20 s (120 k-points, 2 steps) to 61 s (18 k-points, spin-polarised, 7 steps) on 16 vCPUs (AMD EPYC), summing to 2.7 min.", "r²SCAN+rVV10 single point with band energies, 2 runs (38 atoms, 120 k-points, spin-polarised): 68 s (bands at 62 k-points) and 86 s (bands at 139 k-points) on 16 vCPUs (AMD EPYC).", "Together these used 3.8 vCPU-hours."]}}